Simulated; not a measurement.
{"formula": "Pr2Mn3Sb4S12", "space_group": "P-1", "property": "magnetic ordering temperature, exchange couplings and magnons", "method": {"name": "r²SCAN linear response, with a classical Monte Carlo", "program": "Our DFT code and UppASD 6.0.2"}, "notes": ["The spins are turned slightly, with all the electrons free to relax, and the energy is mapped on E = −Σ J e·e over pairs of unit vectors, so a positive J favours parallel spins.", "The magnons are from linear spin-wave theory without anisotropy.", "The Curie–Weiss temperature is much rougher than an ordering temperature, and can have the wrong sign where couplings compete.", "A coupling's neighbours are the number of such pairs that an atom of its first site has, on average.", "With the same couplings, quantum spins S would have mean-field and Curie–Weiss temperatures (S + 1)/S times as large as these classical ones.", "An element's sites are numbered as they come in the structure.", "The values leave out spin–orbit coupling.", "The remaining notes are on the crystal's structure and ground state.", "Pr is calculated as trivalent, with its 4f electrons held in the core, so their moment and levels are left out. Its PAW file is pslibrary's, regenerated with an added f projector that was set by agreement with VASP.", "The ground state's values with spin–orbit coupling are our DFT code's without it, plus the changes that VASP finds in r²SCAN, since our DFT code can't add it with our PAW files that hold 4f electrons in the core.", "r²SCAN can choose the wrong magnetic order, or give one to a crystal that really has none."], "caution": "Some of these results are doubtful; see the notes after them.", "structure": {"cell": {"a": 3.925, "b": 10.238, "c": 12.189, "alpha": 93.56, "beta": 98.19, "gamma": 100.91}, "sites": [["Pr", "2i", 0.1187, 0.3441, 0.861], ["Mn", "1a", 0, 0, 0], ["Mn", "2i", 0.2297, 0.9952, 0.3831], ["Sb", "2i", 0.2702, 0.7378, 0.8199], ["Sb", "2i", 0.4735, 0.6653, 0.4494], ["S", "2i", 0.0953, 0.4722, 0.6493], ["S", "2i", 0.136, 0.0842, 0.1967], ["S", "2i", 0.1847, 0.8629, 0.5442], ["S", "2i", 0.2633, 0.439, 0.1038], ["S", "2i", 0.4139, 0.8223, 0.0224], ["S", "2i", 0.4864, 0.195, 0.709]], "relaxed_in": "r²SCAN", "starting_structure": "a measured one from the Crystallography Open Database"}, "values": {"neel_temperature_without_4f_moments_K": 58, "mean_field_temperature_without_4f_moments_K": 194, "curie_weiss_temperature_without_4f_moments_K": -199, "model_keeps_the_order": true, "magnon_bandwidth_meV": 20, "fastest_magnon_speed_km_per_s": 7.6, "slowest_magnon_speed_km_per_s": 0.88, "mean_spins_with_what_they_induce_μB": {"Mn1": 4.95, "Mn2": 4.93}, "chief_couplings": [{"pair": "Mn2–Mn2", "distance_Å": 3.29, "neighbours": 1, "spins": "opposed", "J_meV": -33.6}, {"pair": "Mn2–Mn2", "distance_Å": 3.59, "neighbours": 1, "spins": "parallel", "J_meV": -2.6}, {"pair": "Mn2–Mn2", "distance_Å": 3.93, "neighbours": 2, "spins": "opposed", "J_meV": -7.7}, {"pair": "Mn2–Mn2", "distance_Å": 10.28, "neighbours": 1, "spins": "opposed", "J_meV": -0.1}, {"pair": "Mn1–Mn1", "distance_Å": 3.93, "neighbours": 2, "spins": "opposed", "J_meV": -4.7}, {"pair": "Mn1–Mn2", "distance_Å": 4.63, "neighbours": 2, "spins": "opposed", "J_meV": -8.9}, {"pair": "Mn1–Mn2", "distance_Å": 7.69, "neighbours": 4, "spins": "half opposed", "J_meV": -0.41}]}, "ground_state": {"method": "r²SCAN", "program": "our DFT code", "energy_above_hull_meV_per_atom": 9, "magnetic_order_without_4f_moments": "antiferromagnetic"}, "notes_on_the_results": {"notes": ["In this calculation it is an insulator. The 4f spins of Pr are left out, since those electrons are held in the core. So these results are for the other spins alone. In the real crystal the 4f spins couple to those, which can change the order, its temperature and its magnons, most where the other spins' own couplings are weak.", "All of one atom's couplings add up to: Mn1 +26.5, Mn2 +55.0 meV. In such a sum each counts as positive where it favours this order. The model fades them out between 7 and 14 Å, and each sum is of the faded ones, though the chief couplings are given whole. In the model, parallel spins lie 48 meV per spin above this order, with the structure held.", "In the model this order is stable against every small turn, so no spiral, canting or other order lies lower.", "In one direction its order has next to no stiffness, since its layers or chains are hardly coupled or since couplings cancel, and a lone layer or chain of such spins never quite orders. So the Monte Carlo's figure is only an estimate: the temperature at which the order spreads across the finite sample that was simulated, or across one of its layers. Whether and where the real crystal orders would depend on its anisotropy and on quantum fluctuations, which are left out.", "The response is on a k-mesh of 24 points, with a smearing of 0.05 eV.", "For Cr, Mn, Fe and Ni, r²SCAN's couplings are usually too strong (judging by Alaei et al., arXiv:2504.15764). Classical spins order too low, which partly hides that in the temperature.", "The remaining notes are on the crystal's structure and ground state.", "The crystal's relaxation began in space group C2/m with 21 atoms in the primitive cell, and didn't keep that symmetry.", "Without a U, the gap in r²SCAN of a compound with moments on an open d shell can be several times too narrow."]}, "run_times": {"this_property": ["Our DFT code, r²SCAN single point (42 atoms, 24 k-points, spin-polarised, light settings): 19 s on 16 vCPUs (AMD EPYC).", "Our DFT code, r²SCAN single point with exchange couplings (42 atoms, 24 k-points, spin-polarised): 7.4 min on 16 vCPUs (Intel Xeon).", "UppASD, classical Heisenberg Monte Carlo temperature scan with the model's ground state and spin waves (6 spins and 222 couplings per cell, supercells of some thousands of spins): 4.8 min on 2 vCPUs (AMD EPYC).", "Together these used 2.2 vCPU-hours."]}}